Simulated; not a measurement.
{"formula": "FeH3C4PO4", "space_group": "Cc", "property": "orbital make-up of the electronic states", "method": {"name": "r²SCAN+rVV10, with Löwdin's projections of the states", "program": "our DFT code", "known_error": "In our tests on 61 crystals, our DFT code and VASP agreed within 0.05 eV on a centre and 1 point on a share nine times in ten, but another choice of orbitals often changes a share by 10 to 60% of itself, and typically moves a centre by 0.1 eV, or by 0.3 for an early metal's d and 0.7 for a metal's p."}, "notes": ["Our DFT code projects the states on free atoms' orbitals, made orthogonal by Löwdin's method, and our own script averages over energy, so counts and shares are approximate.", "A shell's centre is the mean energy of the middle 80% of its filled states, over all its element's atoms, and its marks are the means around their 10% and 90% points. Its count includes its share of the bonds, so a formally empty shell has one too.", "What a shell has below the lowest energy that is counted, as in the 2s bands of N, O and F, is left out, so its count can be short.", "Energies are from the valence-band top, and states are counted down to −12 eV. A shell may have gaps between its marks, so its centre is a mean and needn't be a level. Weight in a distant band can pull a mark far out, and the centre too.", "The shares of the highest filled and the lowest empty state are means over any states that are degenerate with them. Those within 0.3 eV can differ, since a flatter band nearby can outweigh that state.", "The rest of the states lies in shells that aren't named, such as most elements' outer s, or in no orbital, as between the atoms. Most metals' empty p shells aren't projected on, so their neighbours' counts and shares take in part of that weight.", "The remaining notes are on the crystal's structure and ground state.", "In a crystal of molecules, the gap in r²SCAN+rVV10 was typically 35 to 45% narrower than by G₀W₀ in our tests."], "structure": {"cell": {"a": 11.562, "b": 6.78, "c": 9.061, "beta": 106.83}, "sites": [["Fe", "4a", 0, 0.1693, 0], ["H", "4a", 0.1412, 0.1979, 0.7535], ["H", "4a", 0.2504, 0.3089, 0.972], ["H", "4a", 0.2303, -0.0044, 0.9341], ["C", "4a", 0.0892, 0.298, 0.1635], ["C", "4a", 0.3756, 0.3326, 0.5754], ["C", "4a", 0.4219, 0.1897, 0.3376], ["C", "4a", 0.4955, 0.4092, 0.983], ["P", "4a", 0.1601, 0.1682, 0.9119], ["O", "4a", 0.1468, 0.3836, 0.2692], ["O", "4a", 0.2943, 0.3355, 0.6241], ["O", "4a", 0.3695, 0.0983, 0.2321], ["O", "4a", 0.4913, 0.2397, 0.9733]], "relaxed_in": "r²SCAN+rVV10", "starting_structure": "a measured one from the Crystallography Open Database"}, "values": {"filled_shells": {"Fe 3d": {"electrons_per_atom": 6.9, "centre_eV": -2.01, "lower_mark_eV": -6.0, "upper_mark_eV": -0.1}, "H 1s": {"electrons_per_atom": 0.8, "centre_eV": -4.86, "lower_mark_eV": -6.7, "upper_mark_eV": -2.7}, "C 2p": {"electrons_per_atom": 2.2, "centre_eV": -5.74, "lower_mark_eV": -7.4, "upper_mark_eV": -2.2}, "P 3p": {"electrons_per_atom": 3.2, "centre_eV": -4.54, "lower_mark_eV": -6.7, "upper_mark_eV": -3.0}, "O 2p": {"electrons_per_atom": 4.4, "centre_eV": -6.11, "lower_mark_eV": -8.8, "upper_mark_eV": -3.1}}, "shares_within_0.3_eV_of_the_valence_band_top_percent": {"Fe 3d": 49, "O 2p": 19, "C 2p": 19, "H 1s": 2, "the rest": 11}, "shares_within_0.3_eV_of_the_conduction_band_bottom_percent": {"Fe 3d": 28, "C 2p": 23, "O 2p": 10, "P 3p": 10, "H 1s": 5, "the rest": 24}, "shares_of_the_highest_filled_state_percent": {"Fe 3d": 47, "C 2p": 20, "O 2p": 19, "H 1s": 2, "the rest": 12}, "shares_of_the_lowest_empty_state_percent": {"Fe 3d": 31, "C 2p": 16, "P 3p": 8, "O 2p": 7, "H 1s": 7, "the rest": 31}}, "ground_state": {"method": "r²SCAN+rVV10", "program": "our DFT code", "energy_above_hull_meV_per_atom": 545, "magnetic_order": "none"}, "notes_on_the_results": {"notes": ["The remaining notes are on the crystal's structure and ground state.", "Its volume ends 7% smaller than in the measured structure from which it began. The calculation leaves out thermal and zero-point expansion."]}, "run_times": {"this_property": ["Our DFT code, r²SCAN+rVV10 single point with density of states (26 atoms, 75 k-points, 700-point k-mesh for the density of states): 82 s on 16 vCPUs (AMD EPYC)."]}}